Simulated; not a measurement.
{"formula": "In2S", "space_group": "P31m", "property": "optical response and colour of a metal", "method": {"name": "r²SCAN+rVV10", "program": "dft", "known_error": "In our tests on 21 metals, its reflectance near 633 nm missed the measured one by 4 percentage points in the median, but by 19 to 28 in copper, TiN and AuAl₂, and in an earlier test by 38 in VN."}, "notes": ["The spectrum is that of independent particles, without local fields or spin–orbit coupling. The free electrons' damping isn't calculated, but taken as 0.1 eV. The transitions between bands are smeared by 0.1 eV, and their lifetimes, which would smooth peaks and dips, are left out.", "A reflectance is a flat surface's at normal incidence, and the colour is that of its mirror reflection in daylight. They and ε are means over polarisations. The film is free-standing and has that mean ε, and the sunlight is AM1.5G. The sphere is far smaller than the wavelength, and a value for a range is a mean over photon energy."], "caution": "Some of these results are doubtful; see the notes after them.", "structure": {"cell": {"a": 6.62, "c": 5.867}, "sites": [["In", "3c", 0.2916, 0, 0], ["In", "3c", 0.6303, 0, 0.4122], ["S", "1a", 0, 0, 0.5993], ["S", "2b", "1/3", "2/3", 0.7488]], "relaxed_in": "r²SCAN+rVV10", "starting_structure": "a guess, made by putting other elements into another crystal's structure, and relaxing or resizing it with learned potentials"}, "values": {"unscreened_plasma_energy_of_free_electrons_eV": null, "polarisation_of_plasmon_and_onset": "none, as they are those of the mean ε", "lowest_plasmon_eV": null, "interband_onset_eV": null, "reflectance_percent": {"450 nm": 53, "550 nm": 53, "633 nm": 55, "650 nm": 55}, "permittivity_at_633_nm": {"ε1": 1.5, "ε2": 24}, "interband_ε2": {"0.5 eV": 41, "0.75 eV": 50, "1 eV": 38, "1.25 eV": 34, "1.5 eV": 26, "2 eV": 24, "3 eV": 16, "5 eV": 6.0}, "colour_CIELAB": {"L*": 78, "a*": 1, "b*": 1, "C*": 1}, "sunlight_absorbed_by_an_opaque_piece_percent": 43, "daylight_through_a_10_nm_film_percent": 21, "width_of_hyperbolic_range_eV": 0.0, "absorption_of_a_small_sphere_in_water_um2_per_um3": {"400 to 700 nm": 14, "700 to 1350 nm": 4.4}, "mean_interband_ε2_from_800_to_2500_nm": 39}, "ground_state": {"method": "r²SCAN+rVV10", "program": "dft", "energy_above_hull_meV_per_atom": 79, "magnetic_order": "none"}, "notes_on_the_results": {"notes": ["In this method it is a semimetal, whose few free carriers depend on how the Fermi level is smeared. Their plasma energy comes out about 1.3 eV (1.4 across c and 1.1 along c), which is too rough to count as a value, and the plasmon gets none either.", "Up to 8 eV, the mean ε₂ of the transitions between bands has a local peak of 50 at 0.8 eV. It is already over 1 at 0.3 eV, the lowest energy that is looked at, so no onset is given.", "At 633 nm, depending on the polarisation, it reflects 52% across c and 61% along c, a contrast of 8 points by the unrounded values.", "The absorption of a small sphere of it in water has no strong, clear peak between 0.5 and 5 eV, but rises to 91 μm² per μm³ by 5 eV. The sphere's plasmon needs ε₁ near −3.5 and a small ε₂.", "From 2.07 eV to 2.67 eV, ε₁ is negative for one polarisation and positive for another, and that is the widest of several such stretches. But to count as hyperbolic it has to be larger in size than ε₂ in both, and no such range is 0.05 eV wide. Within that stretch it comes nearest at 2.52 eV, where ε is 1.2 + 16i across c and −3.3 + 23i along c.", "The remaining notes are on the crystal's structure and ground state.", "The crystal's relaxation began in space group P3 with 9 atoms in the primitive cell, and ended within 0.03 Å of the higher symmetry of space group P31m."]}, "run_times": {"this_property": ["r²SCAN+rVV10 single point with independent-particle optics (9 atoms, 324 k-points, 62 empty bands): 36 min on 16 vCPUs (AMD EPYC)."]}}